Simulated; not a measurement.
{"formula": "Ca5Al5Sn", "space_group": "P-6m2", "property": "optical response and colour of a metal", "method": {"name": "r²SCAN", "program": "dft", "known_error": "In our tests on 21 metals, its reflectance near 633 nm missed the measured one by 4 percentage points in the median, but by 19 to 28 in copper, TiN and AuAl₂, and in an earlier test by 38 in VN."}, "notes": ["The spectrum is that of independent particles, without local fields or spin–orbit coupling. The free electrons' damping isn't calculated, but taken as 0.1 eV. The transitions between bands are smeared by 0.1 eV, and their lifetimes, which would smooth peaks and dips, are left out.", "A reflectance is a flat surface's at normal incidence, and the colour is that of its mirror reflection in daylight. They and ε are means over polarisations. The film is free-standing and has that mean ε, and the sunlight is AM1.5G. The sphere is far smaller than the wavelength, and a value for a range is a mean over photon energy. The dip is the lowest clear local minimum from 390 to 750 nm, and its place is only rough.", "The lowest plasmon is taken as the first energy at which ε₁ rises through zero with an ε₂ under 2, or under 5 if that zero is sharp. The strongest peak of energy loss can lie far higher. Over 8 eV ε₁ often grazes zero, so the plasmon can be many eV wide, and another zero could have counted. Its energy hasn't been tested against measurement."], "structure": {"cell": {"a": 5.563, "c": 10.367}, "sites": [["Ca", "1a", 0, 0, 0], ["Ca", "2h", "1/3", "2/3", 0.3266], ["Ca", "2i", "2/3", "1/3", 0.1905], ["Al", "2g", 0, 0, 0.296], ["Al", "3k", 0.8292, 0.1708, 0.5], ["Sn", "1c", "1/3", "2/3", 0]], "relaxed_in": "r²SCAN", "starting_structure": "a calculated one, made by putting other elements into a structure from the Materials Project or the Crystallography Open Database and relaxing it with the learned potential PET-OMat"}, "values": {"unscreened_plasma_energy_of_free_electrons_eV": 2.57, "polarisation_of_plasmon_and_onset": "none, as they are those of the mean ε", "lowest_plasmon_eV": 12.27, "interband_onset_eV": null, "reflectance_percent": {"450 nm": 56, "550 nm": 59, "633 nm": 54, "650 nm": 54}, "permittivity_at_633_nm": {"ε1": 1.4, "ε2": 22}, "dip_in_reflectance": {"wavelength_nm": 650, "reflectance_percent": 53}, "interband_ε2": {"0.5 eV": 31, "0.75 eV": 31, "1 eV": 32, "1.25 eV": 30, "1.5 eV": 25, "2 eV": 22, "3 eV": 12, "5 eV": 5.3}, "colour_CIELAB": {"L*": 80, "a*": -3, "b*": 2, "C*": 4}, "sunlight_absorbed_by_an_opaque_piece_percent": 43, "daylight_through_a_10_nm_film_percent": 21, "width_of_hyperbolic_range_eV": 0.0, "absorption_of_a_small_sphere_in_water_um2_per_um3": {"400 to 700 nm": 16, "700 to 1350 nm": 4.8}, "mean_interband_ε2_from_800_to_2500_nm": 30}, "ground_state": {"method": "r²SCAN", "program": "dft", "energy_above_hull_meV_per_atom": 26, "magnetic_order": "none"}, "notes_on_the_results": {"notes": ["The free electrons' plasma energy is 2.57 eV (2.6 across c and 2.5 along c). The mean ε₁ first rises through zero at 0.49 eV, but with an ε₂ of 37 that is too damped to count as a plasmon. The lowest zero that is sharp, or has little loss, is the plasmon at 12.27 eV.", "The mean ε₂ of the transitions between bands is already over 1 at 0.3 eV, the lowest energy that is looked at, so no onset is given. A clear window, in which it stays under 1 just above the plasmon, is looked for only where the plasmon lies under 5 eV.", "At 633 nm, by axis, ε is 3.4 + 19i across c and −2.6 + 26i along c. Depending on the polarisation, it reflects 50% across c and 60% along c, a contrast of 9 points by the unrounded values.", "The absorption of a small sphere of it in water has no strong, clear peak between 0.5 and 5 eV, but rises to 99 μm² per μm³ by 5 eV. The sphere's plasmon needs ε₁ near −3.5 and a small ε₂.", "From 1.69 eV to 2.20 eV, ε₁ is negative for one polarisation and positive for another, and that is the widest of several such stretches. But to count as hyperbolic it has to be larger in size than ε₂ in both, and no such range is 0.05 eV wide. Within that stretch it comes nearest at 2.04 eV, where ε is 4.9 + 21i across c and −6.7 + 24i along c."]}, "run_times": {"this_property": ["r²SCAN single point with independent-particle optics (11 atoms, 320 k-points, 142 bands, k·p interpolation between the k-points): 2.0 min on 4 vCPUs (AMD EPYC)."]}}